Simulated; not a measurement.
{"formula": "Ra3VO5", "space_group": "I4/mcm", "property": "altermagnetism and spin splitting", "method": {"name": "r²SCAN+U (U = 1 eV on V)", "program": "dft", "known_error": "Its classing of a given order agreed with a second analysis for all 137 antiferromagnets in our tests, so it is as sure as the calculated order and structure."}, "notes": ["These values belong to the calculated collinear order, which may well not be the real one, and another order would have others.", "The values leave out spin–orbit coupling.", "The remaining notes are on the crystal's structure and ground state.", "Nearly all the compounds of Ra from which the hull is built are copies of like elements' compounds, so a missing competing phase is likelier than usual.", "r²SCAN+U can choose the wrong magnetic order, or give one to a crystal that really has none.", "A U can give moments to a compound with one d electron that really has none, as it does the metal SrVO₃, and VO₂, whose ions really pair."], "caution": "The crystal's structure or ground state is in some doubt; see the notes after the results.", "structure": {"cell": {"a": 7.506, "c": 12.083}, "sites": [["Ra", "4a", 0, 0, 0.25], ["Ra", "8h", 0.1811, 0.6811, 0], ["V", "4b", 0, 0.5, 0.25], ["O", "4c", 0, 0, 0], ["O", "16l", 0.1323, 0.6323, 0.3422]], "relaxed_in": "r²SCAN+U (U = 1 eV on V)", "starting_structure": "a guess, made by putting other elements into another crystal's structure, with its cell estimated from like compounds, by learned potentials and a fit to DFT's volumes"}, "values": {"is_altermagnet": false, "largest_spin_moment_within_a_sphere_μB": 0.72}, "ground_state": {"method": "r²SCAN+U", "program": "dft", "energy_above_hull_meV_per_atom": 0, "magnetic_order": "antiferromagnetic", "kind_of_order_is_decided_in_this_method": false}, "notes_on_the_results": {"notes": ["In the calculated order, spins are opposed in all of the V–V pairs at 5.31 Å and in all at 6.04 Å. The real crystal's pattern can be another.", "It isn't an altermagnet, since an inversion takes one spin's atoms to the other's, which makes the two spins' bands the same at every k-point. None of the orders that were searched is one.", "The remaining notes are on the crystal's structure and ground state.", "The magnetic order is undecided, since the lowest states are too close to rank with confidence.", "The gap depends on the order: in r²SCAN+U and on the same k-points, another state, with a net moment of 1.0 μB per formula unit, has a gap that is 0.20 eV narrower."]}}